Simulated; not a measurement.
{"formula": "LiTlNpS3", "space_group": "Cmcm", "property": "Mössbauer parameters", "of": {"nucleus": "237Np"}, "method": {"name": "r²SCAN", "program": "dft", "known_error": "In our tests its isomer shifts missed 6 measured ones by 6 mm/s on average, of a range of 92."}, "notes": ["The parameters are for atoms at rest. They are calculated with harder PAW data than usual. Velocities are for the γ ray of 59.54 keV. The coupling is eQVzz, for the ground level's tabulated quadrupole moment Q of +3886 mb (Stone, IAEA, INDC(NDS)-0833, 2021).", "The isomer shift is against NpAl₂, from the density at the nucleus by a straight line that is fitted to the measured shifts of 6 sites. So few sites, of which only one is in a metal, make the known error itself unsure. The one of Np(VI) was missed by 16 mm/s when it was left out of the fit. We haven't compared this nucleus's calculated couplings with measured ones.", "Spin–orbit coupling is left out, which can move the gradients at and beside Tl and Np. In our tests it moved some heavy elements' by next to nothing, and Bi's in Bi₂Se₃ by over half.", "The gradients are those of the magnetic state, whose order, uneven filling of the orbitals or slight distortion can give a site a gradient or an asymmetry that the structure's symmetry forbids.", "The remaining notes are on the crystal's structure and ground state.", "A partly filled 5f shell has several states in r²SCAN, and a calculation can end in one that is up to 0.1 eV per atom above the lowest, with another gap and another ranking of the magnetic orders.", "The ground state's moments on neptunium are the spins alone, without the orbital moments that spin–orbit coupling brings. The real moments on neptunium, and their order, may be quite different, or they may vanish.", "r²SCAN puts the filled 5f levels of neptunium too high and the empty ones too low, so the real gap may be much wider than r²SCAN's.", "The ground state's two gaps alone don't show whether spin–orbit coupling has inverted the bands.", "r²SCAN can choose the wrong magnetic order, or give one to a crystal that really has none."], "values": {"sites": {"Np": {"isomer_shift_mm_per_s": -3, "quadrupole_coupling_mm_per_s": null}}}, "structure": {"cell": {"a": 4.066, "b": 13.669, "c": 10.596}, "sites": [["Li", "4c", 0, 0.451, 0.25], ["Tl", "4c", 0, 0.7278, 0.25], ["Np", "4a", 0, 0, 0], ["S", "4c", 0, 0.05, 0.25], ["S", "8f", 0, 0.3754, 0.047]], "relaxed_in": "r²SCAN", "starting_structure": "a calculated one from the Open Quantum Materials Database"}, "ground_state": {"method": "r²SCAN", "program": "dft", "energy_above_hull_meV_per_atom": 3, "magnetic_order": "antiferromagnetic"}, "notes_on_the_results": {"notes": ["At Np the calculation gives a quadrupole coupling eQVzz of −43.00 mm/s, from Vzz = −22.0 along a and η = 0.61, with Vzz in 10²¹ V/m².", "No quadrupole coupling is given as a value, since the f shell may be partly filled, and this calculation can't be relied on for which of its orbitals are filled.", "No hyperfine field is given, since at Np it usually comes mostly from the 5f electrons' orbital moment, which needs spin–orbit coupling."]}, "run_times": {"this_property": ["r²SCAN single point with electric field gradients (24 atoms, 80 k-points, spin-polarised, 800 eV cutoff): 9.9 min on 32 vCPUs (Intel Xeon)."]}}